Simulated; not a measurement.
{"formula": "Nd3MnAlS7", "space_group": "P6_3", "property": "surface energy and band edges", "of": {"face": "(1 1 -2 1)", "terminations": ["S (out of MnS), with S at 0.50 Å and Nd at 1.01 Å beneath it as cut", "S, with S at 0.47 Å, Mn (out of MnS) at 0.74 Å and S at 0.85 Å beneath it as cut"]}, "method": {"name": "r²SCAN on a slab", "program": "our DFT code"}, "notes": ["The cut isn't flat, but goes round some atoms.", "The cut breaks 9.5 Nd–S (2.84 to 3.04 Å), 2.2 Mn–S (2.53 to 2.63 Å) and 0.7 Al–S (2.25 Å) bonds per nm², besides 3.6 Nd–S (3.68 Å) and 0.7 Mn–Mn (3.07 Å) contacts, for the two new faces together.", "The slab's two sides differ, so its energy and stress are their means, and any pair of numbers is in the order of the terminations.", "The slab is bare and stoichiometric. A learned potential (PET-OMat) chose its cut.", "The remaining notes are on the crystal's structure and ground state.", "Nd is calculated as trivalent, with its 4f electrons held in the core, so their moment and levels are left out. Its PAW file is pslibrary's, regenerated with an added f projector that was set by agreement with VASP.", "r²SCAN can choose the wrong magnetic order, or give one to a crystal that really has none."], "caution": "Some of these results are doubtful; see the notes after them.", "structure": {"cell": {"a": 10.009, "c": 6.146}, "sites": [["Nd", "6c", 0.1466, 0.3774, 0], ["Mn", "2a", 0, 0, 0.3016], ["Al", "2b", "1/3", "2/3", 0.4213], ["S", "2b", "1/3", "2/3", 0.783], ["S", "6c", 0.0951, 0.2373, 0.565], ["S", "6c", 0.0981, 0.5776, 0.2735]], "relaxed_in": "r²SCAN", "starting_structure": "a calculated one from the Materials Project", "slab": {"atoms": 120, "thickness_A": 19.4, "surface_cell": {"a": 11.75, "b": 11.75, "gamma": 95.1}}}, "values": {"mean_surface_energy_J_per_m2": null, "ionisation_energy_eV": null, "electron_affinity_eV": null}, "ground_state": {"method": "r²SCAN", "program": "our DFT code", "energy_above_hull_meV_per_atom": 0, "magnetic_order_without_4f_moments": "antiferromagnetic"}, "notes_on_the_results": {"notes": ["As cut, the slab has an electric field inside, from a polar cut or from charge that passes between its sides, and it wasn't relaxed. Another termination of this face needn't have one. Such a field tilts a slab's levels, and makes its energy depend on its thickness. So its figures are unreliable, and none is given as a value.", "The remaining notes are on the crystal's structure and ground state.", "Without a U, the gap in r²SCAN of a compound with moments on an open d shell can be several times too narrow."], "on_the_method": {"known_error": "None applies, since it gives no value."}}, "run_times": {"this_property": ["The learned potential PET-OMat, first guess at the structure, which DFT may not use (24 atoms): 12 s on 4 vCPUs (AMD EPYC).", "The learned potential PET-OMat, screening and relaxations of candidate slabs, 6 runs: from 72 s (at most 96 atoms, 1 face) to 6.6 min (at most 96 atoms, 13 faces) on 16 vCPUs (AMD EPYC), summing to 16 min.", "Our DFT code, r²SCAN single point, 21 runs (spin-polarised): from 23 s (24 atoms, 28 k-points) to 24 min (96 atoms, 30 k-points, cell with vacuum) on 16 vCPUs (AMD EPYC), summing to 81 min.", "Our DFT code, r²SCAN single point, 3 runs (24 atoms, spin-polarised): from 22 s (16 k-points) to 47 s (24 k-points) on 4 vCPUs (AMD EPYC), summing to 1.7 min.", "Our DFT code, r²SCAN relaxation in a fixed cell, 6 runs (spin-polarised, cell with vacuum): from 53 s (48 atoms, 6 k-points, 6 steps) to 4.4 min (96 atoms, 6 k-points, 7 steps) on 16 vCPUs (AMD EPYC), summing to 15 min.", "Our DFT code, r²SCAN single point with band energies, 3 runs (spin-polarised, cell with vacuum): from 2.9 min (72 atoms, 8 k-points, bands at 17 k-points) to 6.6 min (96 atoms, 8 k-points, bands at 17 k-points) on 16 vCPUs (AMD EPYC), summing to 16 min.", "Our DFT code, r²SCAN single point with band energies (24 atoms, 16 k-points, bands at 1 k-point, spin-polarised): 21 s on 4 vCPUs (AMD EPYC).", "Our DFT code, HSE06 single point with band energies (24 atoms, 16 k-points, bands at 2 k-points, spin-polarised): 7.1 min on 16 vCPUs (AMD EPYC).", "Our DFT code, HSE06 single point (48 atoms, 4 k-points, spin-polarised, cell with vacuum): 47 min on 16 vCPUs (AMD EPYC).", "Our DFT code, HSE06 single point (72 atoms, 2 k-points, spin-polarised, cell with vacuum): 38 min on 32 vCPUs (AMD EPYC).", "Our DFT code, HSE06 single point, unfinished (72 atoms, 4 k-points, spin-polarised, cell with vacuum): 5.0 h on 32 vCPUs (AMD EPYC).", "Together these used 229 vCPU-hours.", "These runs were for 6 cuts of its faces together."]}}